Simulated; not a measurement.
{"material": "amorphous Zn₅₄Hf₁₉In₁₆Ge₁₁ oxide", "family": "amorphous oxide semiconductors", "design": {"base": "Zn", "second": "In", "second_percent": 16, "third": "Ge", "third_percent": 11, "fourth": "Hf", "fourth_percent": 19}, "nominal_atomic_percent": {"Ge": 4.62, "Hf": 7.98, "In": 6.72, "O": 57.98, "Zn": 22.69}, "method": "One cell of this glass, which learned potentials quenched from the melt and DFT then relaxed. One cell's values scatter about the glass's. Springs kept the hot anions from pairing. So fast a quench leaves more disorder than a real glass has, and the composition may really crystallise or unmix. VASP then calculated the cells in r²SCAN+rVV10 at one k-point, without spin. A cell counts as relaxed if no force is over 0.15 eV/Å. A learned potential proposes how the ions follow a strain or a field, and directions in which it slides are pinned. That can leave one cell's modulus a fifth too high. The moduli are Voigt's averages, an upper bound. Neighbours are counted within 1.32 times the cation's usual distance to its three nearest anions, and their means are over the cations. The mean bond length averages each kind of bond's median. The formation energy is from the elements' crystals and molecules, whose runs had their own cutoff and k-meshes, with no correction. The electrons' responses are plain r²SCAN's. The spectrum is of independent electrons on a finer mesh, with the empty bands raised by HSE06's shift. Tauc's line is fitted where α is 30,000 to 200,000 per cm, and no gap is given where it ends well below the cells' lowest transitions. The index is at 633 nm, from ε∞ in a finite field, with that spectrum's dispersion.", "check_against_measurements": {"summary": "Against measurements on dense films and bulk glasses of oxides and oxynitrides, this method's mean error, and its root-mean-square error in a change, were: density 1% low and 5% (45 cases); Young's modulus 18% low and 21% (29 cases); index 1% high and 3% (34 cases); dielectric constant κ 3% low and 37% (76 cases); Tauc gap 13% low and 23% (31 cases, and 1 with no value). Over amorphous materials of all sorts, they were 1% high and 2% for 50 bond lengths, and 1% high and 13% for 53 coordination numbers. No formation energy or thermal conductivity was compared.", "properties": {"density": {"bar": "met", "least_change_taken_as_resolved": "12%"}, "Young's modulus": {"bar": "missed, with an error in a change of 21% (23% among films), against a bar of 11% and 64% for predicting no change", "least_change_taken_as_resolved": "26%"}, "refractive index": {"bar": "missed, with an error in a change of 4.1% among films, against a bar of 3.5% and 19% for predicting no change", "least_change_taken_as_resolved": "7%"}, "dielectric constant κ": {"bar": "missed, with an error in a change of 37% (45% among films), against a bar of 15% and 90% for predicting no change", "least_change_taken_as_resolved": "57%"}, "mean bond length": {"bar": "missed, with an error in a change of 2.7% among films, against a bar of 2% and 22% for predicting no change", "least_change_taken_as_resolved": "4%"}, "mean coordination number": {"bar": "missed, with an error in a change of 13% (15% among films), against a bar of 10% and 69% for predicting no change", "least_change_taken_as_resolved": "17%"}}}, "atoms_in_the_cell": {"Ge": 5, "Hf": 8, "In": 6, "O": 57, "Zn": 22}, "density_g_per_cm3": 6.764, "youngs_modulus_gpa": 101.269, "mean_coordination": 5.122, "mean_bond_length_angstrom": 2.036, "formation_energy_ev_per_atom": -2.149, "bulk_modulus_gpa": 106.438, "shear_modulus_gpa": 37.747, "failures": [], "structure_from_the_learned_potential": {"cubic_cell_side_angstrom": 10.605, "positions_angstrom": {"Ge": [[7.104, 7.792, 10.222], [8.978, 10.294, 3.266], [10.451, 4.757, 0.695], [2.422, 9.537, 1.998], [4.51, 1.455, 9.505]], "Hf": [[1.678, 1.566, 6.957], [7.652, 1.993, 1.134], [2.039, 5.457, 5.068], [1.166, 8.635, 4.681], [9.216, 10.007, 6.213], [3.005, 3.605, 1.752], [9.493, 6.725, 5.889], [0.382, 1.626, 0.732]], "In": [[4.996, 2.765, 6.7], [1.77, 9.869, 9.368], [9.542, 1.787, 8.363], [5.256, 5.066, 4.41], [4.792, 7.159, 1.974], [5.984, 10.259, 4.455]], "O": [[2.308, 10.249, 7.255], [6.069, 8.47, 0.858], [9.103, 1.712, 10.356], [0.45, 6.754, 4.339], [2.527, 7.428, 5.88], [0.805, 1.088, 9.323], [6.62, 0.7, 2.509], [1.147, 7.887, 9.212], [8.492, 3.462, 7.634], [9.965, 3.321, 1.618], [5.297, 9.272, 6.236], [3.829, 10.41, 9.538], [5.55, 4.228, 8.289], [9.383, 0.838, 2.046], [7.504, 3.306, 2.669], [5.595, 8.4, 3.653], [8.412, 0.024, 7.904], [2.102, 1.958, 5.104], [3.773, 0.141, 1.98], [6.962, 3.603, 0.07], [0.647, 5.668, 6.618], [5.517, 1.117, 7.975], [8.263, 5.773, 4.673], [6.584, 8.57, 8.732], [8.011, 0.224, 4.704], [3.484, 6.459, 3.708], [4.471, 3.48, 3.036], [10.588, 8.502, 6.412], [1.363, 3.574, 0.175], [10.405, 0.999, 6.587], [8.083, 8.284, 5.726], [3.352, 2.327, 8.139], [6.151, 0.93, 10.444], [1.312, 10.335, 0.835], [1.788, 4.536, 3.243], [9.18, 5.745, 1.746], [10.387, 10.11, 4.355], [8.804, 6.372, 7.714], [9.757, 5.084, 9.721], [8.831, 8.087, 10.503], [6.737, 6.083, 10.191], [3.619, 4.465, 5.873], [2.716, 9.635, 3.891], [3.843, 5.382, 0.85], [6.406, 3.528, 5.343], [6.28, 5.956, 2.771], [3.121, 8.101, 1.129], [8.548, 8.668, 2.797], [0.933, 6.173, 0.866], [0.962, 8.423, 2.56], [4.869, 1.333, 4.913], [9.936, 3.571, 4.749], [1.761, 2.007, 2.324], [5.463, 6.49, 6.088], [2.908, 5.7, 8.666], [4.034, 2.703, 0.076], [0.81, 3.195, 7.811]], "Zn": [[5.459, 10.272, 1.247], [6.591, 7.854, 6.927], [8.283, 3.623, 5.696], [6.839, 10.519, 8.888], [2.242, 3.823, 9.002], [0.753, 2.72, 3.876], [7.488, 4.59, 8.919], [9.049, 4.458, 3.283], [4.213, 10.157, 7.46], [1.757, 7.043, 7.61], [9.811, 7.666, 1.639], [10.139, 4.609, 7.84], [7.36, 7.392, 3.794], [4.302, 7.899, 5.126], [3.239, 1.056, 3.775], [1.79, 6.567, 2.527], [4.442, 5.593, 7.458], [6.033, 2.415, 3.607], [9.875, 7.082, 9.233], [2.517, 6.629, 10.374], [5.129, 4.423, 10.23], [7.316, 5.066, 1.358]]}}, "structure_relaxed_by_dft": {"cubic_cell_side_angstrom": 10.585, "positions_angstrom": {"Ge": [[7.104, 7.756, 10.188], [8.698, 10.343, 3.165], [10.43, 4.753, 0.697], [2.475, 9.532, 1.994], [4.524, 1.453, 9.523]], "Hf": [[1.696, 1.548, 6.968], [7.704, 1.967, 1.09], [1.998, 5.453, 5.071], [1.078, 8.681, 4.602], [9.166, 10.009, 6.152], [3.009, 3.621, 1.761], [9.456, 6.737, 5.863], [0.414, 1.624, 0.735]], "In": [[4.969, 2.77, 6.713], [1.786, 9.854, 9.359], [9.55, 1.792, 8.303], [5.207, 5.072, 4.42], [4.76, 7.109, 1.975], [5.933, 10.183, 4.501]], "O": [[2.325, 10.21, 7.261], [6.062, 8.377, 0.861], [9.142, 1.813, 10.296], [0.392, 6.752, 4.3], [2.463, 7.437, 5.819], [0.818, 1.09, 9.295], [6.949, 0.42, 2.449], [1.124, 7.889, 9.197], [8.472, 3.462, 7.61], [9.971, 3.317, 1.651], [5.255, 9.221, 6.254], [3.853, 10.379, 9.546], [5.522, 4.217, 8.293], [9.446, 0.834, 1.99], [7.508, 3.191, 2.692], [5.541, 8.36, 3.649], [8.424, 0.027, 7.896], [2.146, 1.968, 5.118], [3.886, 0.115, 2.009], [6.952, 3.587, 0.093], [0.618, 5.703, 6.616], [5.535, 1.136, 7.982], [8.223, 5.714, 4.688], [6.556, 8.552, 8.715], [7.906, 0.293, 4.759], [3.457, 6.434, 3.699], [4.473, 3.48, 3.05], [10.542, 8.505, 6.367], [1.375, 3.582, 0.177], [10.425, 0.965, 6.545], [8.027, 8.274, 5.673], [3.349, 2.317, 8.169], [6.177, 0.926, 10.465], [1.401, 10.36, 0.829], [1.774, 4.541, 3.234], [9.146, 5.732, 1.746], [10.212, 10.064, 4.269], [8.753, 6.385, 7.696], [9.73, 5.072, 9.697], [8.823, 8.088, 10.477], [6.734, 6.047, 10.15], [3.569, 4.463, 5.889], [2.67, 9.671, 3.879], [3.831, 5.378, 0.847], [6.362, 3.561, 5.374], [6.26, 5.911, 2.768], [3.151, 8.109, 1.09], [8.483, 8.624, 2.781], [0.919, 6.179, 0.855], [0.976, 8.411, 2.511], [4.908, 1.335, 4.854], [9.936, 3.566, 4.759], [1.801, 1.998, 2.333], [5.427, 6.472, 6.086], [2.871, 5.732, 8.642], [4.042, 2.678, 0.133], [0.818, 3.203, 7.761]], "Zn": [[5.54, 10.177, 1.254], [6.586, 7.805, 6.923], [8.252, 3.701, 5.686], [6.85, 10.502, 8.873], [2.222, 3.849, 8.972], [0.752, 2.669, 3.898], [7.478, 4.574, 8.897], [9.056, 4.421, 3.271], [4.233, 10.109, 7.515], [1.733, 7.114, 7.568], [9.786, 7.678, 1.653], [10.115, 4.61, 7.816], [7.331, 7.352, 3.761], [4.247, 7.872, 5.133], [3.248, 1.091, 3.739], [1.732, 6.542, 2.542], [4.41, 5.59, 7.468], [6.069, 2.44, 3.681], [9.859, 7.07, 9.208], [2.5, 6.649, 10.35], [5.125, 4.409, 10.228], [7.301, 5.057, 1.353]]}}, "run_times": ["melt and quench on the learned potential PET-MAD-S 1.6 (with VASP's single points, to correct its pressure), 6 runs (98 to 102 atoms): 2,755 to 6,274 s each on 16 vCPUs (AMD EPYC, Intel Xeon).", "r²SCAN+rVV10 relaxation in VASP, 6 runs (98 to 102 atoms): 1,646 to 21,508 s each on 16 vCPUs (AMD EPYC).", "r²SCAN response to a field in VASP, 4 runs (98 to 102 atoms): 1,843 to 3,027 s each on 16 vCPUs (AMD EPYC, Intel Xeon).", "r²SCAN+rVV10 force constants in VASP, 4 runs (98 to 102 atoms): 1,603 to 3,433 s each on 16 vCPUs (AMD EPYC, Intel Xeon).", "r²SCAN+rVV10 elastic constants in VASP, 6 runs (98 to 102 atoms): 3,307 to 6,058 s each on 16 vCPUs (AMD EPYC, Intel Xeon).", "HSE06 levels in VASP, 4 runs (98 to 102 atoms): 328 to 505 s each on 16 vCPUs (AMD EPYC, Intel Xeon).", "r²SCAN optical spectrum in VASP, 4 runs (98 to 102 atoms): 1,436 to 3,371 s each on 16 vCPUs (AMD EPYC, Intel Xeon)."]}